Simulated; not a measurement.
{"formula": "TbPO4", "space_group": "I4_1/amd", "property": "phonon spectrum", "method": {"name": "harmonic phonons by finite displacements in r²SCAN", "program": "Our DFT code for the forces and phonopy 4.13 for the interpolation, with our own scripts for the force constants and sums", "known_error": "In our tests of r²SCAN on insulators without moments, the highest optical frequency at Γ, without any longitudinal shift, was typically 1.3% from the measured one (91 crystals) and the entropy at 298 K 1.2% (62), with nine in ten within about 6 and 4%, but one soft polar mode was 30% too low."}, "notes": ["The force constants are from frozen waves at 4 distinct wavevectors, on a superlattice that is at least 11 Å across.", "The LO–TO splitting is from Born charges and ε∞ found by perturbation theory in our DFT code with r²SCAN.", "The optical frequencies at Γ are without the shift of the longitudinal modes.", "The sums over the modes are given whether or not the crystal survives to each temperature, and leave out anharmonicity and thermal expansion.", "The sums also lack the part of the 4f electrons that are held in the core.", "An instability between the calculated wavevectors could be missed, as could a weak one to a uniform strain.", "The Debye temperature is that of a Debye spectrum with the same mean frequency, and can lie far from the usual one, which rests on the sound waves.", "The dispersion's lines are in the reciprocal axes of the conventional cell, and run from Γ up to the wave that doubles the primitive cell. A point with * is interpolated, which is least sure for the lowest branches, and can make a real mode imaginary. At ζ = 0 the longitudinal modes have their shift for that direction.", "Wavevectors q are in the reciprocal axes of the conventional cell.", "Our tests of these vibrations against measurement had no crystal with a partly filled 4f shell in the core.", "The remaining notes are on the crystal's structure and ground state.", "Tb is calculated as trivalent, with its 4f electrons held in the core, so their moment and levels are left out. Its PAW file is pslibrary's, regenerated with an added f projector that was set by agreement with VASP.", "Tb's filled 4f level can really lie above the anions' bands, and narrow the gap greatly.", "The gap in r²SCAN is usually too narrow, unless a real 4f level lies inside it."], "caution": "The crystal's structure or ground state is in some doubt; see the notes after the results.", "structure": {"origin_choice": 2, "cell": {"a": 6.925, "c": 6.044}, "sites": [["Tb", "4a", 0, 0.75, 0.125], ["P", "4b", 0, 0.25, 0.375], ["O", "16h", 0, 0.0757, 0.2164]], "relaxed_in": "r²SCAN", "starting_structure": "a measured one from the Crystallography Open Database"}, "values": {"has_imaginary_modes": false, "highest_frequency_cm-1": 1183, "optical_frequencies_at_gamma_cm-1": [115, 132, 132, 144, 185, 185, 199, 199, 228, 272, 296, 296, 301, 328, 333, 333, 411, 484, 515, 515, 553, 571, 571, 626, 648, 981, 988, 988, 994, 1015, 1015, 1055, 1055], "highest_longitudinal_frequency_at_gamma_cm-1": 1183, "frequencies_at_zone_boundary_cm-1": {"q = (0, 0, 1)": [56, 56, 119, 119, 152, 152, 194, 194, 207, 207, 209, 209, 283, 283, 302, 302, 316, 316, 361, 361, 513, 513, 522, 522, 577, 577, 644, 644, 980, 980, 983, 983, 1032, 1032, 1101, 1101], "q = (1/2, 0, 1/2)": [81, 121, 122, 129, 156, 158, 172, 187, 196, 203, 208, 229, 281, 294, 297, 309, 325, 337, 349, 387, 490, 510, 521, 546, 551, 565, 654, 673, 980, 981, 996, 1010, 1013, 1017, 1051, 1157], "q = (1/2, 1/2, 0)": [104, 104, 126, 126, 147, 147, 178, 178, 204, 204, 217, 217, 282, 282, 307, 307, 309, 309, 371, 371, 522, 522, 540, 540, 558, 558, 643, 643, 981, 981, 1001, 1001, 1057, 1057, 1079, 1079]}, "dispersion_cm-1": {"(ζ, 0, 0)": {"ζ = 0": [0, 0, 0, 115, 132, 132, 144, 185, 185, 199, 228, 265, 272, 296, 296, 301, 328, 333, 351, 411, 484, 515, 532, 553, 571, 571, 626, 648, 981, 988, 994, 1015, 1015, 1055, 1055, 1116], "ζ = 1/2*": [42, 90, 124, 137, 138, 142, 162, 188, 200, 201, 216, 231, 279, 283, 298, 305, 315, 320, 351, 389, 508, 518, 530, 544, 560, 576, 637, 650, 979, 984, 986, 1014, 1023, 1052, 1073, 1108], "ζ = 1": [56, 56, 119, 119, 152, 152, 194, 194, 207, 207, 209, 209, 283, 283, 302, 302, 316, 316, 361, 361, 513, 513, 522, 522, 577, 577, 644, 644, 980, 980, 983, 983, 1032, 1032, 1101, 1101]}, "(ζ, ζ, 0)": {"ζ = 0": [0, 0, 0, 115, 132, 132, 144, 185, 185, 199, 228, 265, 272, 296, 296, 301, 328, 333, 351, 411, 484, 515, 532, 553, 571, 571, 626, 648, 981, 988, 994, 1015, 1015, 1055, 1055, 1116], "ζ = 1/4*": [68, 76, 89, 128, 129, 145, 148, 190, 193, 198, 221, 249, 274, 288, 298, 300, 326, 329, 346, 399, 500, 526, 540, 542, 557, 570, 634, 647, 978, 989, 992, 1010, 1038, 1055, 1057, 1108], "ζ = 1/2": [104, 104, 126, 126, 147, 147, 178, 178, 204, 204, 217, 217, 282, 282, 307, 307, 309, 309, 371, 371, 522, 522, 540, 540, 558, 558, 643, 643, 981, 981, 1001, 1001, 1057, 1057, 1079, 1079]}, "(0, 0, ζ)": {"ζ = 0": [0, 0, 0, 115, 132, 132, 144, 185, 185, 199, 199, 228, 296, 296, 301, 328, 333, 333, 379, 411, 484, 515, 515, 553, 571, 571, 648, 660, 981, 988, 988, 994, 1015, 1015, 1055, 1183], "ζ = 1/2*": [79, 79, 116, 116, 145, 166, 176, 176, 177, 206, 206, 236, 288, 297, 297, 305, 338, 342, 342, 395, 491, 516, 516, 516, 564, 564, 657, 672, 986, 987, 994, 994, 1011, 1011, 1043, 1171], "ζ = 1": [56, 56, 119, 119, 152, 152, 194, 194, 207, 207, 209, 209, 283, 283, 302, 302, 316, 316, 361, 361, 513, 513, 522, 522, 577, 577, 644, 644, 980, 980, 983, 983, 1032, 1032, 1101, 1101]}}, "density_of_states": {"bin_width_cm-1": 100, "percent_of_modes": [4, 22, 14, 15, 2, 15, 6, 0, 0, 8, 11, 3]}, "mean_frequency_cm-1": 478, "mean_frequency_by_element_cm-1": {"Tb": 150, "P": 652, "O": 517}, "debye_temperature_of_the_mean_frequency_K": 917, "widest_gap_cm-1": 301, "branch_groups": [{"branches": 12, "range_cm-1": [0, 265], "kinetic_energy_percent": {"Tb": 46, "O": 45}}, {"branches": 8, "range_cm-1": [272, 411], "kinetic_energy_percent": {"O": 83, "P": 12}}, {"branches": 6, "range_cm-1": [484, 577], "kinetic_energy_percent": {"O": 83, "P": 16}}, {"branches": 2, "range_cm-1": [626, 673], "kinetic_energy_percent": {"O": 73, "P": 26}}, {"branches": 8, "range_cm-1": [974, 1183], "kinetic_energy_percent": {"O": 69, "P": 31}}], "zero_point_energy_meV_per_atom": 88.9, "vibrational_free_energy_meV_per_atom": {"50 K": 89, "100 K": 88, "200 K": 80, "298 K": 66, "600 K": -8, "1000 K": -158}, "vibrational_entropy_J_per_K_mol_atoms": {"50 K": 0.9, "100 K": 3.9, "200 K": 10.7, "298 K": 16.5, "600 K": 30.0, "1000 K": 41.7}, "isochoric_heat_capacity_J_per_K_mol_atoms": {"50 K": 2.3, "100 K": 6.8, "200 K": 12.9, "298 K": 16.5, "600 K": 21.7, "1000 K": 23.6}, "isochoric_specific_heat_at_298_K_J_per_g_K": 0.39, "mean_on_site_force_constant_N_per_m": {"Tb": 263, "P": 1008, "O": 342}, "rms_displacement_along_one_axis_at_298_K_Å": {"Tb": 0.061, "P": 0.06, "O": 0.082}, "rms_displacement_along_one_axis_at_0_K_Å": {"Tb": 0.029, "P": 0.037, "O": 0.055}, "rms_displacement_by_axis_at_298_K_Å": {"Tb": {"c": 0.052, "perpendicular to c": 0.065}, "P": {"c": 0.05, "perpendicular to c": 0.064}, "O": {"c": 0.069, "perpendicular to c": 0.087}}}, "measured": ["The measured heat capacity is 17.55 J/(K·mol of atoms), at 298 K, from a fit to adiabatic calorimetry (assessed by Gysi et al., Chemical Geology, 2021).", "A measured heat capacity is at constant pressure, and so tends to lie above one at constant volume. It also includes any share of the spins and of the conduction electrons.", "Measured: heat capacity 105.3 J/(mol K), or 17.55 J/(K·mol of atoms) (298.15 K, fit to adiabatic calorimetry).", "Measured: heat capacity 105.3 J/(mol K) (298.15 K, fit to adiabatic calorimetry).", "Measured: highest zone-centre phonon 1048 cm⁻¹ (295 K, micro-Raman)."], "ground_state": {"method": "r²SCAN", "program": "our DFT code", "energy_above_hull_meV_per_atom": 0, "magnetic_order_without_4f_moments": "none"}, "notes_on_the_results": {"notes": ["The zone's boundary is listed only where a wave doubles the cell. The softest mode there has 74% of its kinetic energy on Tb and 17% on O, and moves the atoms mostly perpendicular to c. Tb moves furthest.", "The remaining notes are on the crystal's structure and ground state.", "Only estimates put some other structures of this formula higher, so one may still be lower. They rest partly on a stored DFT result in VASP's r²SCAN, shifted by a fit to the scale of our DFT code's r²SCAN, and partly on a structure that a learned potential relaxed, and DFT didn't."]}, "run_times": {"this_property": ["Our DFT code, r²SCAN single point, 28 runs: from 8 s (12 atoms, 4×4×4 k-mesh) to 27 s (24 atoms, 32 k-points) on 4 vCPUs (AMD EPYC), summing to 10 min.", "Our DFT code, r²SCAN DFPT permittivity and Born charges with their ground state (12 atoms, 4×4×4 k-mesh): 31 s on 4 vCPUs (AMD EPYC 9R05).", "phonopy, phonon spectrum and thermal properties from given force constants (12 atoms): 2 s on 4 vCPUs (AMD EPYC).", "phonopy, phonon density of states from given force constants (12 atoms): 2 s on 4 vCPUs (AMD EPYC).", "phonopy, phonon dispersion from given force constants (12 atoms): 2 s on 4 vCPUs (AMD EPYC).", "Together these used 43 vCPU-minutes."]}}